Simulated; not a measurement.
{"formula": "Ca2ZnSi3", "space_group": "Imm2", "property": "orbital make-up of the electronic states", "method": {"name": "r²SCAN, with Löwdin's projections of the states", "program": "our DFT code", "known_error": "In our tests on 61 crystals, our DFT code and VASP agreed within 0.05 eV on a centre and 1 point on a share nine times in ten, but another choice of orbitals often changes a share by 10 to 60% of itself, and typically moves a centre by 0.1 eV, or by 0.3 for an early metal's d and 0.7 for a metal's p."}, "notes": ["Our DFT code projects the states on free atoms' orbitals, made orthogonal by Löwdin's method, and our own script averages over energy, so counts and shares are approximate.", "A shell's centre is the mean energy of the middle 80% of its filled states, over all its element's atoms, and its marks are the means around their 10% and 90% points. Its count includes its share of the bonds, so a formally empty shell has one too.", "In our tests against measurement (in arXiv:1505.05245 and arXiv:2007.11150), r²SCAN put the d states of Zn and Cd 1.6 to 3.2 eV too high.", "Energies are from the Fermi level, and states are counted down to −17 eV. A shell may have gaps between its marks, so its centre is a mean and needn't be a level. Weight in a distant band can pull a mark far out, and the centre too.", "Densities of states are of both spins, and are converged to about 5%, except beside narrow peaks and in dips. Those at the Fermi level are averaged over about 0.1 eV, so beside a steep edge they take in its tail.", "The rest of the states lies in shells that aren't named, such as most elements' outer s, or in no orbital, as between the atoms. Most metals' empty p shells aren't projected on, so their neighbours' counts and shares take in part of that weight.", "The empty d shell of Ca is projected on for the shares, and not for the counts.", "The d shell of Ca is wide enough to take in part of the neighbours' states, so its weight at the Fermi level can be too high."], "caution": "The crystal's structure or ground state is in some doubt; see the notes after the results.", "structure": {"cell": {"a": 4.118, "b": 4.216, "c": 14.124}, "sites": [["Ca", "2a", 0, 0, 0], ["Ca", "2b", 0, 0.5, 0.2555], ["Zn", "2a", 0, 0, 0.5884], ["Si", "2a", 0, 0, 0.4199], ["Si", "2b", 0, 0.5, 0.6689], ["Si", "2b", 0, 0.5, 0.833]], "relaxed_in": "r²SCAN", "starting_structure": "a calculated one from the Alexandria database"}, "values": {"filled_shells": {"Zn 3d": {"electrons_per_atom": 9.9, "centre_eV": -7.76, "lower_mark_eV": -8.1, "upper_mark_eV": -7.4}, "Si 3p": {"electrons_per_atom": 3.6, "centre_eV": -3.13, "lower_mark_eV": -7.2, "upper_mark_eV": -0.7}}, "states_at_the_fermi_level_per_eV_per_atom": 0.34, "mean_states_per_eV_per_atom_in_ranges_from_the_fermi_level": {"−1.5 to 0 eV": 0.38, "−0.3 to 0 eV": 0.43, "0 to 0.3 eV": 0.31, "0 to 1.5 eV": 0.27}, "shares_at_the_fermi_level_percent": {"Si 3p": 40, "Ca 3d": 38, "Zn 3d": 1, "the rest": 22}, "states_at_the_fermi_level_per_eV_per_atom_of_its_element": {"Ca 3d": 0.39, "Zn 3d": 0.011, "Si 3p": 0.27}}, "ground_state": {"method": "r²SCAN", "program": "our DFT code", "energy_above_hull_meV_per_atom": 39, "magnetic_order": "none"}, "notes_on_the_results": {"notes": ["Within 1.5 eV of the Fermi level the density of states, per eV and atom and averaged over about 0.1 eV, is highest (0.47) at −0.35 eV. It stays above half of that from −2.83 to +0.93 eV, which reaches beyond those 1.5 eV. Within 1.5 eV of the Fermi level it is lowest (0.20) at +1.10 eV.", "The remaining notes are on the crystal's structure and ground state.", "The crystal lies 39 meV per atom above another structure of this formula, one built by analogy with a form of Ca₂BeSi₃, in space group Fmmm."]}, "run_times": {"this_property": ["Our DFT code, r²SCAN single point with density of states, 2 runs (6 atoms, 9×9×9 k-mesh, 17×17×17 k-mesh for the density of states): 22 to 57 s each on 16 vCPUs.", "Of these, the runs added for the analysis of the shells (methods run: r²SCAN) used 5.9 vCPU-minutes.", "Of these, the runs added for the analysis of the Fermi level (methods run: r²SCAN) used 15 vCPU-minutes.", "A calculation may also rest on runs that weren't added for it."]}}